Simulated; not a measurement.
{"formula": "C14H26CoO20S2", "space_group": "P-1", "property": "magnetic ground state among collinear orders", "method": {"name": "r²SCAN+U+rVV10 (U = 2.3 eV on Co)", "program": "dft", "known_error": "On oxides and halides with a U in our tests, it told rightly whether a magnet has a net moment or is an antiferromagnet in 158 of 184, missed measured ordered moments by 0.3 μB on average, and gave an order to 10 of 11 that really have none. Its competing phases and elements may have used any of our builds. Put on one zero, their energies agreed within 0.13 meV per atom in nine of ten, but about one magnetic run in fifty ended in another state."}, "notes": ["The moments are spins alone, and a site's is that within a sphere whose radius is about 0.4 of its atom's shortest bond.", "In our tests on oxides, the gap in r²SCAN with a U missed measured ones by 0.5 eV on average, and was about as often too wide as too narrow."], "caution": "Some of these results are doubtful; see the notes after them.", "values": {"magnetic_order": "ferromagnetic", "kind_of_order_is_decided_in_this_method": false, "net_moment_μB_per_formula_unit": 3.0, "magnetisation_T": 0.061, "site_moments_μB": {"Co": 2.66}}, "structure": {"cell": {"a": 6.894, "b": 6.958, "c": 13.657, "alpha": 91.68, "beta": 90.24, "gamma": 119.58}, "sites": [["Co", "1a", 0, 0, 0], ["H", "2i", 0.0972, 0.7327, 0.3452], ["H", "2i", 0.1036, 0.1352, 0.818], ["H", "2i", 0.0896, 0.2156, 0.3865], ["H", "2i", 0.1227, 0.9171, 0.8258], ["H", "2i", 0.2041, 0.4431, 0.0734], ["H", "2i", 0.1425, 0.6621, 0.5794], ["H", "2i", 0.1917, 0.4315, 0.9607], ["H", "2i", 0.2919, 0.1716, 0.6186], ["H", "2i", 0.3038, 0.8918, 0.081], ["H", "2i", 0.3361, 0.3276, 0.2437], ["H", "2i", 0.3699, 0.7237, 0.2043], ["H", "2i", 0.4126, 0.1493, 0.0883], ["H", "2i", 0.5412, 0.779, 0.1235], ["C", "2i", 0.258, 0.2438, 0.3932], ["C", "2i", 0.31, 0.6888, 0.5876], ["C", "2i", 0.3356, 0.2206, 0.4846], ["C", "2i", 0.3589, 0.7604, 0.4103], ["C", "2i", 0.3874, 0.6624, 0.6769], ["C", "2i", 0.3958, 0.3041, 0.3135], ["C", "2i", 0.4455, 0.7454, 0.5061], ["O", "2i", 0.0555, 0.3234, 0.7559], ["O", "2i", 0.0641, 0.6742, 0.7675], ["O", "2i", 0.131, 0.3399, 0.0176], ["O", "2i", 0.1486, 0.0533, 0.8613], ["O", "2i", 0.1559, 0.7301, 0.4119], ["O", "2i", 0.2023, 0.1687, 0.561], ["O", "2i", 0.2855, 0.0162, 0.0604], ["O", "2i", 0.3307, 0.6124, 0.8641], ["O", "2i", 0.3804, 0.7096, 0.1335], ["O", "2i", 0.468, 0.7965, 0.3344], ["S", "2i", 0.1986, 0.5657, 0.7734]], "relaxed_in": "r²SCAN+U+rVV10 (U = 2.3 eV on Co)", "starting_structure": "a measured one from the Crystallography Open Database"}, "ground_state": {"method": "r²SCAN+U+rVV10", "program": "dft", "energy_above_hull_meV_per_atom": 102}, "notes_on_the_results": {"notes": ["The lowest orders that were compared lie within 1 meV per magnetic atom of each other, so in this method the crystal would order only below about 10 K, if at all, unless other pairs of spins couple more strongly.", "Its volume ends 6% smaller than in the measured structure from which it began. The calculation leaves out thermal and zero-point expansion.", "The magnetic order is undecided, since the lowest states are too close to rank with confidence. One of them has opposed spins and no net moment, and the values are for another.", "This is the lowest state found from nine collinear starts. With the full k-points, and relaxed only where that promised a gain, the best other state, in which the share of Co–Co pairs that are opposed is all at 6.89 Å, half at 6.96 Å and all at 13.66 Å, lies within 0.1 meV per Co of it.", "The electrons with a U may settle in several states, and this is the lowest that a search found in this cell."]}}